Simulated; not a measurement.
{"formula": "CsCaNpBr6", "space_group": "P-31c", "property": "band gap", "method": {"name": "HSE06, without phonons or spin–orbit coupling", "program": "dft", "known_error": "We have no test on such magnets, and in our tests on four magnetic dioxides of actinides HSE06 missed the measured gap by 0.3 eV on average."}, "notes": ["The least direct gap is taken within one spin.", "Spin–orbit coupling, which is left out, splits a partly filled f shell, and may change this gap markedly.", "The remaining notes are on the crystal's structure and ground state.", "A partly filled 5f shell has several states in r²SCAN, and a calculation can end in one that is up to 0.1 eV per atom above the lowest, with another gap and another ranking of the magnetic orders.", "The ground state's moments on neptunium are the spins alone, without the orbital moments that spin–orbit coupling brings. The real moments on neptunium, and their order, may be quite different, or they may vanish.", "r²SCAN puts the filled 5f levels of neptunium too high and the empty ones too low, so the real gap may be much wider than r²SCAN's, as it was by 1.5 to 2 eV in our tests of three dioxides.", "r²SCAN+rVV10 can choose the wrong magnetic order, or give one to a crystal that really has none."], "caution": "The crystal's structure or ground state is in some doubt; see the notes after the results.", "structure": {"cell": {"a": 7.587, "c": 14.769}, "sites": [["Cs", "2b", 0, 0, 0], ["Ca", "2c", "1/3", "2/3", 0.25], ["Np", "2d", "2/3", "1/3", 0.25], ["Br", "12i", -0.0014, 0.3864, 0.636]], "relaxed_in": "r²SCAN+rVV10", "starting_structure": "a calculated one from the Alexandria database"}, "values": {"band_gap_eV": 3.8, "gap_type": "indirect", "valence_top_at": "Γ", "conduction_bottom_at": "L", "least_direct_gap_eV": 3.83, "least_direct_gap_at": "M", "band_gap_with_spin_orbit_eV": null}, "ground_state": {"method": "r²SCAN+rVV10", "program": "dft", "energy_above_hull_meV_per_atom": 58, "band_gap_eV": 1.92, "band_gap_with_spin_orbit_eV": 1.76, "magnetic_order": "ferromagnetic", "kind_of_order_is_decided_in_this_method": false}, "notes_on_the_results": {"notes": ["Both edges belong to the majority spin.", "HSE06 with spin–orbit coupling isn't set up here for magnets. The change that the coupling makes in r²SCAN+rVV10 would leave a gap of 3.64 eV, but what it does to this partly filled shell there needn't hold in HSE06.", "The remaining notes are on the crystal's structure and ground state.", "The magnetic order is undecided, since the lowest states are too close to rank with confidence.", "A distortion to a lower symmetry strains the crystal by up to 1.0% and shifts atoms by up to 0.05 Å, which is averaged out in the structure that is given."]}, "run_times": {"this_property": ["HSE06 single point with band energies, 2 runs (18 atoms, 12 k-points, bands at 3 k-points, spin-polarised): 8.5 to 10 min each on 32 vCPUs (Intel Xeon).", "PBEsol+U single point, 3 runs (18 atoms, 4 k-points, spin-polarised): 30 s to 3.6 min each on 4 vCPUs (Intel Xeon), summing to 5.8 min.", "PBEsol+U search for the lowest filling of the orbitals (18 atoms, 4 k-points, spin-polarised, light settings): 3.7 min on 4 vCPUs (Intel Xeon).", "Together these used 11 vCPU-hours."]}}